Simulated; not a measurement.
{"formula": "Ba3Ga2", "space_group": "C2/c", "property": "electric field gradients and quadrupole couplings", "method": {"name": "r²SCAN", "program": "dft", "known_error": "In our tests on 74 crystals, 83 quadrupole couplings of various elements lay typically 10% from the measured ones, and within 25% four times in five, though small ones can be far off."}, "notes": ["The gradients are for atoms at rest. Vzz is the tensor's principal value of largest size. A coupling is the size of eQVzz/h, for the isotope's tabulated quadrupole moment Q (Stone, IAEA, INDC(NDS)-0833, 2021). A site's number counts its element's sites in the structure's order."], "caution": "Some of these results are doubtful; see the notes after them.", "values": {"sites": {"Ba1": {"Vzz_1e21_V_per_m2": -4.55, "asymmetry": 0.54, "isotope": "137Ba", "quadrupole_coupling_size_MHz": 25.9, "highest_NQR_line_MHz": 13.6}, "Ba2": {"Vzz_1e21_V_per_m2": 8.81, "asymmetry": 0.39, "isotope": "137Ba", "quadrupole_coupling_size_MHz": 50.3, "highest_NQR_line_MHz": 25.8}, "Ga": {"Vzz_1e21_V_per_m2": -4.75, "asymmetry": 0.13, "Vzz_axis": "towards a neighbouring Ga", "isotope": "69Ga", "quadrupole_coupling_size_MHz": 19.6, "highest_NQR_line_MHz": 9.85}}}, "structure": {"cell": {"a": 8.995, "b": 9.195, "c": 9.419, "beta": 108.56}, "sites": [["Ba", "4e", 0, 0.1608, 0.25], ["Ba", "8f", 0.2049, 0.4616, 0.9618], ["Ga", "8f", 0.0918, 0.2094, 0.6725]], "relaxed_in": "r²SCAN", "starting_structure": "a calculated one, made by putting other elements into a structure from the Materials Project or the Crystallography Open Database and relaxing it with the learned potential PET-OMat"}, "ground_state": {"method": "r²SCAN", "program": "dft", "energy_above_hull_meV_per_atom": 0, "magnetic_order": "none"}, "notes_on_the_results": {"notes": ["Among the atoms of Ga, Vzz lies along 2 different directions.", "By Löwdin's projections, Ga's p orbital along the axis of Vzz holds 0.80 electrons, and the two across it 0.75 each on average. These counts move charge from anions to cations, so they compare only between sites with like neighbours, and to about 0.03 electron. In our tests an imbalance of under 0.2 electron followed the gradient poorly.", "At Ba1 and Ba2, a coarser mesh of k-points may change the gradient by up to a quarter, or by 0.04 × 10²¹ V/m² where it is small.", "The remaining notes are on the crystal's structure and ground state.", "Learned potentials relaxed some other structures of this formula and put them higher, and DFT didn't calculate them, so one may still be lower."]}, "run_times": {"this_property": ["r²SCAN single point with electric field gradients, 2 runs (10 atoms): 25 s (576 k-points) and 46 s (1,152 k-points) on 16 vCPUs (AMD EPYC).", "r²SCAN single point (10 atoms, 300 k-points): 18 s on 16 vCPUs (AMD EPYC).", "Together these used 24 vCPU-minutes."]}}